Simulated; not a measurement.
{"formula": "MgCO3", "space_group": "R-3c", "property": "relaxed structure and ground state", "method": {"name": "PBE", "program": "dft", "in_general": "The crystal is relaxed with density functional theory in a plane-wave PAW code, using PBE, a GGA functional, with spin. DFT starts from a learned potential's guess (PET-MAD or PET-OMat) where that lies near the starting structure, and from the starting structure too where the guess goes far. A few collinear magnetic orders are tried wherever a moment survives, and the relaxation keeps the starting symmetry unless such an order lowers it. All this is at 0 K, for perfectly ordered crystals, without zero-point energy, spin–orbit coupling, a Hubbard U or long-range dispersion forces."}, "structure": {"cell": {"a": 4.687, "c": 15.226}, "sites": [["Mg", "6b", 0, 0, 0], ["C", "6a", 0, 0, 0.25], ["O", "18e", 0.276, 0, 0.25]], "relaxed_in": "PBE", "starting_structure": "a measured one from the Crystallography Open Database", "before_relaxation": {"space_group": "R-3c", "cell": {"a": 4.635, "c": 15.019}, "sites": [["Mg", "6b", 0, 0, 0], ["C", "6a", 0, 0, 0.25], ["O", "18e", 0.2778, 0, 0.25]]}}, "values": {"volume_Å3_per_atom": 9.66, "density_g_per_cm3": 2.9, "formation_energy_eV_per_atom": -2.031, "band_gap_eV": 5.02, "least_direct_gap_eV": 5.67, "magnetic_order": "none"}, "measured": ["Measured at 297 K: a = 4.635 Å and c = 15.019 Å (Markgraf and Reeder, American Mineralogist 70, 590, 1985; COD 9000971). The relaxed volume is 3.7% larger. In the measured cell, the relaxed fractional coordinates put every atom within 0.01 Å of its measured place."], "notes_on_the_results": {"notes": ["Relaxed MgCO₃: space group R-3c, 10 atoms in the primitive cell, 9.66 Å³ per atom, 2.90 g/cm³", "Neighbours: Mg has 6 O at 2.13 Å [MgO₆ octahedron]. C has 3 O at 1.29 Å. O has 1 C at 1.29 Å and 2 Mg at 2.13 Å. The shortest Mg–Mg distance is 3.71 Å.", "Formation energy: −2.031 eV per atom, from hcp Mg (space group P6_3/mmc), graphite (space group P6_3/mmc) and O₂ molecules.", "Magnetism: no moments survive from a start with parallel spins.", "Band gap (PBE): 5.02 eV, indirect, from a point near k = (0.31, 0.31, 0) to a point near k = (0, 0, 1.04). The least direct gap is 5.67 eV, at a point near k = (0.02, 0.02, 0.67). Here k is in the reciprocal axes of the conventional cell."]}, "run_times": {"this_calculation": ["PBE single point, 2 runs (10 atoms): 3 s (100 k-points, spin-polarised) and 3 s (448 k-points) on 4 vCPUs (Intel Xeon).", "PBE relaxation (10 atoms, 100 k-points, 5 steps): 5 s on 4 vCPUs (Intel Xeon).", "PBE single point with band energies, 3 runs (10 atoms, 108 k-points): from 2 s (bands at 29 k-points) to 5 s (bands at 11 k-points) on 4 vCPUs (Intel Xeon), summing to 11 s.", "Together these used 88 vCPU-seconds."]}}